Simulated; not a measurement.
{"formula": "GdVO4", "space_group": "I4_1/amd", "property": "the elastic constants, and the bulk, shear and Young's moduli, in a hybrid", "method": {"name": "small strains in a hybrid, starting from the crystal as relaxed in r²SCANh", "program": "dft", "run_in": "r²SCANh", "as_run": ["The DFT code strained the relaxed crystal in r²SCANh. Its stresses aren't corrected for its coarse k-mesh, since we make no such correction for a magnetic insulator."], "in_general": "The crystal is strained slightly along each independent direction, in the hybrid that relaxed it and its own magnetic order. Each cell's atoms are relaxed on a coarse k-mesh, and r²SCAN's change of stress on a fine one corrects for that, except in a magnetic or correlated insulator, or where a strain nearly closes r²SCAN's gap. The moduli are Hill's means at 0 K. The DFT code relaxes the crystal and each strained cell's atoms, and gives the stresses. Our own scripts combine them and fit the constants."}, "notes": ["The DFT code strained the relaxed crystal in r²SCANh. Its stresses aren't corrected for its coarse k-mesh, since we make no such correction for a magnetic insulator."], "caution": "Some of these results are doubtful; see the notes after them.", "structure": {"origin_choice": 2, "cell": {"a": 7.202, "c": 6.33}, "sites": [["Gd", "4a", 0, 0.75, 0.125], ["V", "4b", 0, 0.25, 0.375], ["O", "16h", 0, 0.0681, 0.2038]], "relaxed_in": "r²SCANh", "starting_structure": "a measured one from the Crystallography Open Database"}, "values": {"bulk_modulus_in_GPa": 137, "shear_modulus_in_GPa": 50, "Young's_modulus_in_GPa": 134}, "notes_on_the_results": {"notes": ["Elastic constants in GPa (atoms relaxed under strains of about 1%, x along a and y in the plane of a and b): C₁₁ = 246, C₁₂ = 45.6, C₁₃ = 87.3, C₃₃ = 323, C₄₄ = 47.4, C₆₆ = 14.8.", "A polycrystal, by Hill's mean: bulk modulus 137 GPa, shear modulus 50.0 GPa, Young's modulus 134 GPa, Poisson's ratio 0.34. The crystal is so anisotropic that the mean is only a rough guide, since Reuss's and Voigt's bounds put the shear modulus between 38.3 and 61.6 GPa."]}, "run_times": {"this_calculation": ["r²SCANh relaxation in a fixed cell for the elastic constants, 5 runs (12 atoms, 3×3×3 k-mesh, spin-polarised): from 16 s (2 steps) to 40 s (6 steps) on 16 vCPUs (AMD EPYC), summing to 2.4 min."]}}